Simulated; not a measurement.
{"material": "AlN with Mg on 4.17% of the cation sites and Hf on 4.17% of the cation sites, stress-free", "wanted": "its permittivity, stiffness and piezoelectric constants", "series": ["AlN with 2 Mg on cation sites and 2 X on cation sites, in a cell of 48 formula units, stress-free: the element X changes", "Wurtzites with 2 Mg on cation sites and 2 Hf on cation sites, in a cell of 48 formula units, stress-free: the host changes", "AlN with 2 X on cation sites and 2 Hf on cation sites, in a cell of 48 formula units, stress-free: the element X changes", "AlN with n Mg on cation sites and n Hf on cation sites, in a cell of 48 formula units, stress-free: the number n changes"], "method": "Plane-wave PAW DFT in our DFT code, at 0 K, in a neutral periodic cell of 48 formula units, Al44Mg2Hf2N48, with a smooth cutoff centred at 570 eV (510 in HSE06). Structures were searched with the learned potential PET-MAD, and relaxed on the forces of r²SCAN+rVV10. The cations are in one fixed quasi-random arrangement. The cell's a and c are relaxed, and it keeps its hexagonal shape. Values in r²SCAN, PBEsol, LDA and HSE06 are each relaxed again in that functional, on its own lattice. Gaps are between the last filled and the first empty level on four k-points that include Γ, after a search for lower electronic states. Optical permittivities and Born charges are by perturbation theory, on k-points that our DFT code refines. The ions' harmonic response, the stiffness and the Berry phases are by finite differences on the k-point (¼, ¼, ¼), and in HSE06 on those four points.", "definitions": "Permittivities are relative and at fixed strain, stiffnesses are at fixed field, and piezoelectric constants are the proper ones. All are those of one domain, with no part from moving walls, hopping defects or a change of phase. Axis 3 is c, from a cation to the anion that it bonds along c, and the tensors are averaged about it. d33f = e33/C33 and e31f = e31 − e33·C13/C33 are a clamped film's, kt² = e33²/(e33² + ε₀·ε33·C33), and the sound speed is the longitudinal one at open circuit. The effective polar frequency is that at which one vibration with all the Born charges' strength would give the ions' part of the permittivity. The shifts are means along axis 3, for a field or a strain along it, and linearity is tested only there. Coordinations are Hoppe's effective ones.", "known_errors": ["Mean errors of r²SCAN+rVV10 against measurements at room temperature, with marks that were set beforehand: undoped wurtzites' stiffness, 5% on 15 values (mark 10%); undoped wurtzites' piezoelectric constants, 17% on 6 values (mark 20%); undoped wurtzites' static permittivity, 8% on 5 values (mark 15%); AlScN's stiffness, 5% on 14 values (mark 10%) and 8% on 6 changes with doping (mark 50%); AlScN's piezoelectric constants e, 10% on 11 values (mark 20%) and 22% on 2 changes with doping (mark 50%); AlScN's piezoelectric constants d, 13% on 7 values (mark 30%); d33 in wurtzite alloys other than AlScN, 57% on 4 values (mark 30%), which misses; their gain in d33, 37% on 6 changes with doping (mark 50%); AlN alloys' coupling, 36% on 7 values (mark 30%) and 65% on 2 changes with doping (mark 50%), which misses; AlN alloys' sound speed, 6% on 5 values (mark 7%) and 20% on 3 changes with doping (mark 50%); AlN alloys' static permittivity, 19% on 8 values (mark 20%); wurtzites' optical permittivity, 12% on 11 values (mark 10%) and 37% on 5 changes with doping (mark 50%), which misses.", "For AlN and its alloys alone, the sizes were off by these amounts: static permittivity −35 to +15% (9 values); constants e −13 to +24% (14 values); constants d −22 to +28% (9 values); coupling −4 to +94% (7 values); stiffness −16 to +14% (19 values); optical permittivity −6 to −3% (3 values).", "Most alloys' measured values are films' or resonators', and laboratories differ by up to about half, so that error may not all be the method's. Strained films, GaN's piezoelectric constants and hosts other than AlN, GaN and ZnO weren't checked against measurements.", "Against denser k-meshes, in three alloys, the semilocal permittivities, stiffnesses and e33 moved by 0.2% at most, and the shears' e by under 2%.", "In 8 polar cells VASP, along our DFT code's patterns of shifts, differed on average by 12.6% in the ions' part of ε33, 1.2% in e33 and 0.3% in C33.", "In 12 nitride alloys, the standard deviation between two or three quasi-random arrangements was 0 to 8% in e33, 1 to 12% in d33f and 0 to 5% in ε33."], "phases": {"wurtzite": {"static_permittivity_33": {"r²SCAN+rVV10": 9.76, "r²SCAN": 9.78, "PBEsol": 10.45, "LDA": 10.18, "HSE06": 9.77}, "static_permittivity_11": {"r²SCAN+rVV10": 8.0, "r²SCAN": 8.02, "PBEsol": 8.52, "LDA": 8.32, "HSE06": 7.97}, "optical_permittivity_33": {"r²SCAN+rVV10": 4.54, "r²SCAN": 4.53, "PBEsol": 4.96, "LDA": 4.86, "HSE06": 4.45}, "optical_permittivity_11": {"r²SCAN+rVV10": 4.33, "r²SCAN": 4.31, "PBEsol": 4.69, "LDA": 4.61, "HSE06": 4.24}, "e33_C_per_m2": {"r²SCAN+rVV10": 1.7, "r²SCAN": 1.65, "PBEsol": 1.78, "LDA": 1.85, "HSE06": 1.73}, "e31_C_per_m2": {"r²SCAN+rVV10": -0.63, "r²SCAN": -0.61, "PBEsol": -0.66, "LDA": -0.69, "HSE06": -0.63}, "e15_C_per_m2": {"r²SCAN+rVV10": -0.31, "r²SCAN": -0.3, "PBEsol": -0.34, "LDA": -0.35, "HSE06": -0.32}, "d33_pm_per_V": {"r²SCAN+rVV10": 6.8, "r²SCAN": 6.5, "PBEsol": 7.9, "LDA": 7.9, "HSE06": 7.0}, "d31_pm_per_V": {"r²SCAN+rVV10": -2.7, "r²SCAN": -2.6, "PBEsol": -3.2, "LDA": -3.2, "HSE06": -2.8}, "d15_pm_per_V": {"r²SCAN+rVV10": -2.7, "r²SCAN": -2.6, "PBEsol": -3.2, "LDA": -3.2, "HSE06": -2.7}, "d33f_pm_per_V": {"r²SCAN+rVV10": 4.98, "r²SCAN": 4.82, "PBEsol": 5.67, "LDA": 5.64, "HSE06": 5.12}, "e31f_C_per_m2": {"r²SCAN+rVV10": -1.2, "r²SCAN": -1.14, "PBEsol": -1.3, "LDA": -1.36, "HSE06": -1.22}, "thickness_coupling_kt2_percent": {"r²SCAN+rVV10": 8.9, "r²SCAN": 8.4, "PBEsol": 9.8, "LDA": 10.4, "HSE06": 9.3}, "C33_GPa": {"r²SCAN+rVV10": 342, "r²SCAN": 342, "PBEsol": 314, "LDA": 328, "HSE06": 338}, "C11_GPa": {"r²SCAN+rVV10": 381, "r²SCAN": 380, "PBEsol": 354, "LDA": 371, "HSE06": 380}, "C12_GPa": {"r²SCAN+rVV10": 141, "r²SCAN": 138, "PBEsol": 137, "LDA": 145, "HSE06": 141}, "C13_GPa": {"r²SCAN+rVV10": 114, "r²SCAN": 111, "PBEsol": 113, "LDA": 119, "HSE06": 115}, "C44_GPa": {"r²SCAN+rVV10": 116, "r²SCAN": 116, "PBEsol": 105, "LDA": 110, "HSE06": 116}, "sound_speed_along_c_km_per_s": {"r²SCAN+rVV10": 10.09, "r²SCAN": 10.08, "PBEsol": 9.75, "LDA": 9.88, "HSE06": 10.05}, "gap_eV": {"r²SCAN+rVV10": 4.45, "r²SCAN": 4.46, "PBEsol": 3.73, "LDA": 3.92, "HSE06": 5.19}, "lattice_constants_A": {"r²SCAN+rVV10": [3.136, 4.991], "r²SCAN": [3.139, 4.998], "PBEsol": [3.145, 4.999], "LDA": [3.12, 4.958], "HSE06": [3.138, 4.986]}, "what_explains_them_in_r²SCAN+rVV10": {"c_over_a": 1.592, "mean_u": 0.3834, "least_and_most_buckling_of_a_column_A": [0.49, 0.61], "volume_per_cation_site_A3": 21.25, "density_g_per_cm3": 3.688, "by_element": {"Al": {"coordination": 4.0, "bond_A": 1.893, "bader_charge_e": 2.5, "born_charge_11_33_e": [2.55, 2.71], "shift_against_N_pm_per_MV_per_cm": 0.22, "shift_against_N_pm_per_percent_of_strain": 0.94}, "Mg": {"coordination": 4.0, "bond_A": 2.041, "bader_charge_e": 1.69, "born_charge_11_33_e": [1.83, 1.94], "shift_against_N_pm_per_MV_per_cm": 0.23, "shift_against_N_pm_per_percent_of_strain": 1.48}, "Hf": {"coordination": 4.0, "bond_A": 2.03, "bader_charge_e": 2.34, "born_charge_11_33_e": [3.39, 3.92], "shift_against_N_pm_per_MV_per_cm": 0.33, "shift_against_N_pm_per_percent_of_strain": 2.43}, "N": {"coordination": 3.9, "bond_A": 1.901, "bader_charge_e": -2.46, "born_charge_11_33_e": [-2.55, -2.72]}}, "largest_shear_stress_that_the_held_shape_leaves_GPa": 0.2, "effective_polar_frequency_11_33_per_cm": [663, 593], "ions'_part_of_the_permittivity_33": {"linear": 5.22, "between fields of ±1 MV/cm": 5.22}, "with_the_ions_clamped": {"e33_C_per_m2": -0.44, "C33_GPa": 452}, "ions'_part_of_e33_C_per_m2": {"linear": 2.14, "between strains of ±0.5%": 2.14}}}}, "changes": {"from": "AlN, stress-free", "the wurtzite phase's static permittivity along c": {"r²SCAN+rVV10": 0.61, "r²SCAN": 0.61, "PBEsol": 0.66, "LDA": 0.65, "HSE06": 0.62, "methods_agree_on_the_sign": "yes"}, "the wurtzite phase's e33, in C/m²": {"r²SCAN+rVV10": 0.19, "r²SCAN": 0.19, "PBEsol": 0.19, "LDA": 0.21, "HSE06": 0.2, "methods_agree_on_the_sign": "yes"}, "the wurtzite phase's d33 with its plane clamped, in pm/V": {"r²SCAN+rVV10": 1.06, "r²SCAN": 1.01, "PBEsol": 1.19, "LDA": 1.21, "HSE06": 1.1, "methods_agree_on_the_sign": "yes"}, "the wurtzite phase's thickness coupling kt², in %": {"r²SCAN+rVV10": 2.1, "r²SCAN": 2.0, "PBEsol": 2.2, "LDA": 2.5, "HSE06": 2.2, "methods_agree_on_the_sign": "yes"}, "the wurtzite phase's C33, in GPa": {"r²SCAN+rVV10": -42, "r²SCAN": -42, "PBEsol": -40, "LDA": -43, "HSE06": -43, "methods_agree_on_the_sign": "yes"}}, "r²SCAN+rVV10_structure_of_the_wurtzite_phase": {"cell_A": [[9.407, 0.0, 0.0], [0.0, 10.862, 0.0], [0.0, 0.0, 9.981]], "fractional_positions": {"Al": "0.0002 0.0014 0.9996; 0.1666 0.2494 0.9989; 0.0010 0.1663 0.2501; 0.1611 0.4141 0.2458; 0.9994 0.9993 0.5004; 0.1641 0.2465 0.5007; 0.0000 0.1668 0.7496; 0.1639 0.4160 0.7535; 0.9988 0.5002 0.9994; 0.1650 0.7508 0.9996; 0.0046 0.6666 0.2517; 0.1645 0.9180 0.2503; 0.9942 0.4991 0.5029; 0.1619 0.7560 0.5015; 0.0006 0.6660 0.7499; 0.1664 0.9182 0.7520; 0.3323 0.0010 0.9986; 0.4997 0.2484 0.0005; 0.3316 0.1681 0.2505; 0.5026 0.4084 0.2444; 0.5028 0.2436 0.5007; 0.3343 0.1640 0.7501; 0.3335 0.4997 0.0038; 0.4965 0.7528 0.9942; 0.3279 0.6722 0.2471; 0.4983 0.9225 0.2508; 0.5018 0.7570 0.5056; 0.3302 0.6694 0.7525; 0.4989 0.9194 0.7514; 0.6674 0.0005 0.9993; 0.8336 0.2486 0.9992; 0.6680 0.1645 0.2499; 0.8371 0.4110 0.2510; 0.6687 0.9986 0.5004; 0.8334 0.2477 0.5006; 0.6659 0.1646 0.7490; 0.8343 0.4157 0.7507; 0.6669 0.4955 0.9960; 0.8379 0.7530 0.9950; 0.8371 0.9223 0.2513; 0.6741 0.4969 0.5068; 0.8364 0.7523 0.5051; 0.6687 0.6669 0.7521; 0.8344 0.9185 0.7503", "Mg": "0.3326 0.0017 0.4985; 0.5012 0.4134 0.7531", "Hf": "0.3328 0.4989 0.4915; 0.6668 0.6681 0.2444", "N": "0.0005 0.0027 0.1893; 0.1650 0.2503 0.1886; 0.9986 0.1650 0.4410; 0.1509 0.4117 0.4360; 0.9999 0.0009 0.6916; 0.1664 0.2508 0.6920; 0.0001 0.1670 0.9401; 0.1664 0.4175 0.9447; 0.9978 0.5013 0.1903; 0.1646 0.7507 0.1894; 0.9988 0.6646 0.4427; 0.1538 0.9132 0.4362; 0.9999 0.4994 0.6927; 0.1648 0.7517 0.6921; 0.0004 0.6659 0.9402; 0.1648 0.9162 0.9436; 0.3312 0.0016 0.1917; 0.5010 0.2444 0.1908; 0.3320 0.1812 0.4363; 0.5163 0.4111 0.4373; 0.3316 0.9981 0.7039; 0.5004 0.2376 0.6873; 0.3327 0.1677 0.9424; 0.4981 0.4162 0.9577; 0.3329 0.5009 0.2023; 0.4882 0.7567 0.1847; 0.3336 0.6804 0.4379; 0.5128 0.9129 0.4366; 0.3215 0.5061 0.6921; 0.4999 0.7499 0.6958; 0.3315 0.6663 0.9431; 0.5010 0.9180 0.9424; 0.6684 0.9988 0.1897; 0.8346 0.2477 0.1905; 0.6699 0.1637 0.4397; 0.8342 0.4143 0.4407; 0.6683 0.9978 0.6916; 0.8333 0.2495 0.6912; 0.6672 0.1664 0.9409; 0.8346 0.4152 0.9413; 0.6703 0.4892 0.1883; 0.8461 0.7569 0.1872; 0.6676 0.6656 0.4493; 0.8341 0.9155 0.4414; 0.6781 0.5054 0.6923; 0.8349 0.7517 0.6947; 0.6675 0.6670 0.9489; 0.8341 0.9181 0.9406"}}, "run_times": ["one phase's search with PET-MAD, and its r²SCAN+rVV10 relaxations in our DFT code, 2 runs (96 atoms): 144 to 184 s each on 8 vCPUs (AMD EPYC).", "r²SCAN+rVV10 relaxations and responses to fields and strains, for 1 phase, in our DFT code (96 atoms): 465 s on 16 vCPUs (AMD EPYC).", "the phases relaxed again in r²SCAN, in our DFT code, with steps from PET-MAD (96 atoms): 55 s on 8 vCPUs (AMD EPYC).", "r²SCAN relaxations and responses to fields and strains, for 1 phase, in our DFT code (96 atoms): 425 s on 16 vCPUs (AMD EPYC).", "the phases relaxed again in PBEsol, in our DFT code, with steps from PET-MAD (96 atoms): 37 s on 8 vCPUs (AMD EPYC).", "PBEsol relaxations and responses to fields and strains, for 1 phase, in our DFT code (96 atoms): 245 s on 16 vCPUs (AMD EPYC).", "the phases relaxed again in LDA, in our DFT code, with steps from PET-MAD (96 atoms): 48 s on 8 vCPUs (AMD EPYC).", "LDA relaxations and responses to fields and strains, for 1 phase, in our DFT code (96 atoms): 249 s on 16 vCPUs (AMD EPYC).", "HSE06 relaxations and responses to fields and strains, for 1 phase, in our DFT code (96 atoms): 110 s on one H200."]}